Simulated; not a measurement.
{"formula": "PrCrTeO6", "space_group": "P-31c", "property": "dielectric response", "method": {"name": "r²SCAN+U (U = 1 eV on Cr) finite displacements for the vibrations and the Born charges, by forces and Berry phases, and HSE06 perturbation theory for the electronic permittivity, at 0 K, in its magnetic order and averaged over that order's domains", "program": "our DFT code", "known_error": "In our tests of this method on magnetic insulators in which HSE06 gave a value, most of them with a U, the electronic permittivity was typically 5% from the measured one (12 crystals, whose mean errors reached 10%), and the static one typically 7% (15, many measured at room temperature, whose mean errors reached 21%), but no tested crystal had 4f in the core."}, "notes": ["The indices and the reflectance, at normal incidence, hold well below the gap and above the vibrations, and the polarisability is by Clausius and Mossotti's relation. A single permittivity is a mean over directions, and the single index and the reflectance follow from the mean electronic permittivity. The principal indices are listed lowest first, and the birefringence is their spread.", "Tensors have x along a and y in the plane of a and b, and a Born tensor is that of the atom at its site's listed position, with a row for each direction of the field.", "The listed frequencies are harmonic, at Γ and transverse, with each degenerate set given once. Stability away from Γ wasn't calculated.", "The values leave out spin–orbit coupling.", "The remaining notes are on the crystal's structure and ground state.", "Pr is calculated as trivalent, with its 4f electrons held in the core, so their moment and levels are left out. Its PAW file is pslibrary's, regenerated with an added f projector that was set by agreement with VASP.", "Pr's filled 4f level can really lie above the anions' bands, and narrow the gap greatly.", "In our tests on oxides, the gap in r²SCAN with a U missed measured ones by 0.5 eV on average, and was about as often too wide as too narrow.", "The ground state's values with spin–orbit coupling are our DFT code's without it, plus the changes that VASP finds in r²SCAN+U, since our DFT code can't add it with our PAW files that hold 4f electrons in the core.", "r²SCAN+U can choose the wrong magnetic order, or give one to a crystal that really has none."], "caution": "Some of these results are doubtful; see the notes after them.", "structure": {"cell": {"a": 5.167, "c": 10.298}, "sites": [["Pr", "2b", 0, 0, 0], ["Cr", "2c", "1/3", "2/3", 0.25], ["Te", "2d", "2/3", "1/3", 0.25], ["O", "12i", 0.0089, 0.3747, 0.6452]], "relaxed_in": "r²SCAN+U (U = 1 eV on Cr)", "starting_structure": "a calculated one from the Materials Project"}, "values": {"static_permittivity": 12.9, "electronic_permittivity": 3.77, "ionic_permittivity": 9.15, "refractive_index": 1.94, "principal_refractive_indices": [1.859, 1.98, 1.98], "birefringence": 0.121, "reflectance_below_the_gap": 0.102, "electronic_polarisability_Å3_per_formula_unit": 13.6, "static_permittivity_tensor": [[13.5, 0, 0], [0, 13.5, 0], [0, 0, 11.7]], "electronic_permittivity_tensor": [[3.92, 0, 0], [0, 3.92, 0], [0, 0, 3.46]], "born_charges_e": [{"site": "Pr", "mean": 4.51, "tensor": [[4.14, -0.1, 0], [0.1, 4.14, 0], [0, 0, 5.23]]}, {"site": "Cr", "mean": 2.91, "tensor": [[3.37, 0, 0], [0, 3.37, 0], [0, 0, 2.0]]}, {"site": "Te", "mean": 5.05, "tensor": [[5.58, 0, 0], [0, 5.58, 0], [0, 0, 3.98]]}, {"site": "O", "mean": -2.08, "tensor": [[-2.32, -0.21, 0.42], [-0.16, -2.04, -0.63], [0.37, -0.73, -1.87]]}], "infrared_active_frequencies_cm-1": [99, 128, 135, 209, 220, 282, 324, 373, 464, 497, 531, 571, 609, 660], "permittivity_that_each_adds": [0.16, 3.15, 1.78, 0.1, 0.08, 0.24, 0.69, 0.01, 1.6, 0.4, 0.3, 0.16, 0.35, 0.14], "other_optical_frequencies_cm-1": [96, 133, 187, 220, 240, 307, 322, 337, 349, 378, 477, 504, 554, 591, 594, 600, 679, 711, 713, 735], "highest_polar_longitudinal_frequency_cm-1": 741}, "ground_state": {"method": "r²SCAN+U", "program": "our DFT code", "energy_above_hull_meV_per_atom": 0, "magnetic_order_without_4f_moments": "antiferromagnetic"}, "notes_on_the_results": {"notes": ["Perturbation theory here doesn't take r²SCAN with spin, so the electronic permittivity is HSE06's, on the same structure. The field's k-mesh was a little too coarse. So HSE06's response is corrected by half of the change that PBEsol+U shows from that mesh to a converged one, since HSE06's electronic permittivity changed by about that share in our tests. Uncorrected, the mean electronic permittivity is 3.72.", "Of the 9.15 that the ions add to the mean permittivity, 3.15 comes from the vibration at 128 cm⁻¹ (kinetic energy 65% Pr, 15% O and 15% Te), 1.78 from that at 135 cm⁻¹ (52% Pr and 39% O) and 1.60 from that at 464 cm⁻¹ (81% O and 16% Cr). The lowest vibration that adds 0.1 or more is at 99 cm⁻¹ (99% Pr), and adds 0.16. The polar vibrations' mean frequency, weighted by what each adds and taken over inverse squares, is 166 cm⁻¹.", "The lowest optical vibration's kinetic energy is 47% Te, 34% O and 19% Cr, and the highest one's 79% O and 13% Te.", "The structure's symmetry forbids piezoelectricity.", "For comparison, the crystal was relaxed again and calculated wholly in PBEsol, with a U of 2.8 eV on Cr. Its volume there is 0.6% smaller. Its gap on the k-mesh is then 2.61 eV. That gives a mean electronic permittivity of 4.42 and a static one of 14.2, with the lowest vibration at 96 cm⁻¹. That relaxation, and any run in PBEsol with phonons or Berry phases, count in this record's times, but not in its values."]}, "run_times": {"this_property": ["Our DFT code, r²SCAN+U finite-difference Γ-point phonons with their ground state (36 atoms, 24 k-points, spin-polarised): 40 min on 16 vCPUs (Intel Xeon).", "Our DFT code, r²SCAN+U single point with Berry-phase polarisation, 28 runs (36 atoms, 45 k-points, spin-polarised): 19 s to 1.8 min each on 16 vCPUs, summing to 29 min.", "Our DFT code, HSE06 single point (36 atoms, 6 k-points, spin-polarised): 2.3 min on 16 vCPUs (AMD EPYC).", "Our DFT code, HSE06 DFPT permittivity and Born charges with their ground state (36 atoms, 6 k-points, spin-polarised): 29 min on 32 vCPUs (Intel Xeon).", "Our DFT code, PBEsol+U single point (36 atoms, 24 k-points, spin-polarised): 43 s on 4 vCPUs (AMD EPYC).", "Our DFT code, PBEsol+U single point, 2 runs (36 atoms, 90 k-points, spin-polarised): 45 to 57 s each on 16 vCPUs.", "Our DFT code, PBEsol+U single point with band energies, 6 runs (36 atoms, 90 k-points, spin-polarised): from 28 s (bands at 20 k-points) to 2.1 min (bands at 75 k-points) on 16 vCPUs, summing to 7.0 min.", "Our DFT code, PBEsol+U DFPT permittivity and Born charges with their ground state (36 atoms, 6 k-points, spin-polarised): 2.1 min on 16 vCPUs (AMD EPYC).", "Our DFT code, PBEsol+U DFPT permittivity and Born charges with their ground state (36 atoms, 45 k-points, 96-point k-mesh for the field's response in a reduced basis, spin-polarised): 14 min on 32 vCPUs (Intel Xeon).", "Our DFT code, PBEsol+U relaxation (36 atoms, 24 k-points, spin-polarised, 6 steps): 88 s on 16 vCPUs (AMD EPYC).", "Our DFT code, PBEsol+U DFPT Γ-point phonons, permittivity and Born charges with their ground state (36 atoms, 45 k-points, 96-point k-mesh for the field's response in a reduced basis, spin-polarised): 85 min on 32 vCPUs (Intel Xeon).", "Together these used 90 vCPU-hours."]}}